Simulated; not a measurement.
{"molecule": "BMe2(hfac)", "what": "The cross section and rate for the ionisation of (hexafluoroacetylacetonato)dimethylborane by electrons, with its polarisability, in the gas", "formula": "C7H7BF6O2", "ligands": {"Me": "methyl", "hfac": "hexafluoroacetylacetonato"}, "about": "Each species is calculated as one molecule in vacuum, in its lowest form found. Molecules are chosen to fill series, and some have never been made.", "series": ["The ions of MMe2(hfac), in the gas", "The ions of BMe2X, in the gas"], "method": {"structure": "The lowest form found of the neutral, a singlet, from starts that the learned potential OrbMol-v2 proposed. It was relaxed in ωB97X-D3(BJ), in PySCF.", "cross_section": "The binary-encounter-Bethe (BEB) model of Kim and Rudd (Phys. Rev. A 50, 3954), a formula with no fitted constant, on the binding and kinetic energies of Hartree–Fock orbitals from PySCF 2.15.1. Those are in def2-TZVP. The level with the largest share (97%) of the orbital that ωB97X-D3(BJ)'s ion lacks is moved to ωB97M-V's vertical ionisation energy, as is any that lies above that, and the others keep Hartree–Fock's energies, which are often too deep. The rates depend strongly on those levels, so they're rougher than the peak. It's the total over all the ions that a collision gives, but leaves out excitation followed by autoionisation. Orbitals of like energies are listed together.", "on_G₀W₀'s_levels": "The same sum, on ωB97X-D3(BJ)'s orbitals in that basis, with their binding energies from PySCF's G₀W₀ (density-fitted, by analytic continuation), and with no level moved. Each estimates a band of the photoelectron spectrum, without spin–orbit coupling, though beyond about 20 eV a real band often breaks up into satellites. Levels that DFT puts deeper than 40 eV only keep DFT's energies, and are marked so. A level's make-up is Löwdin's, in the free atoms' orbitals.", "dipole_and_polarisability": "ωB97M-V without its VV10 term, in PySCF, with all electrons in x2c-TZVPPall and diffuse functions. The polarisability is the electronic part alone, from the dipole in small static fields."}, "checks_against_measurements": ["On 13 measured peak cross sections of main-group molecules (etchants, CO2 and halides of Si, Ga, Ge and Sn), BEB on Hartree–Fock's levels is off by a mean of 1.54 Å² (20.6%), and it misses the limits that were set beforehand (20% in values, 50% in their differences, and 85% of those with the right sign). Its mean signed error is -9.8%, and its largest is 3.71 Å². Its differences between related molecules are 38% off, and 10 of the 11 that are clearly not zero have the right sign. On those 13, BEB on G₀W₀'s levels is off by 22.7%, and misses the limits too. On 7 more (alcohols, oxides of nitrogen and C2H2), which are too few to judge, the two are off by 12.5% and 20.6%, or 16.1% and 19.5% with a rough value for SiMe4.", "The rates, and the cross sections away from the peak, aren't checked.", "On 240 measured photoelectron bands up to 20 eV, of 50 small closed-shell molecules with no metal (matched in order), G₀W₀ is off by a mean of 0.24 eV (1.6%) and at most 1.0 eV, which passes the limit of 3% that was set beforehand. On 58 measured first bands of closed shells, many with heavy atoms, G₀W₀ is off by a mean of 0.15 eV (1.3%) and at most 0.5 eV, which passes the limit of 3% that was set beforehand. Radicals' aren't checked.", "On 16 measured polarisabilities (of hydrides, halides, three metallocenes and OsO4), ωB97M-V is off by a mean of 0.31 Å³ (3.6%), which passes the limit of 6% that was set beforehand, as do its trends. It had no case like this one, so this counts as unchecked."], "vertical_ionisation_energy_eV": {"ωB97M-V": 9.83, "PBE0-D3(BJ)": 9.59, "r²SCAN-D4": 9.4, "B2GP-PLYP-D3(BJ)": 9.94}, "Hartree–Fock_orbitals_[binding_eV,kinetic_eV,electrons]": [[10.8, 42.9, 2, "moved to the ionisation energy"], [12.5, 31.9, 2], [13.3, 37.7, 2], [13.9, 60.0, 2], [14.1, 28.1, 4], [14.6, 33.8, 2], [15.4, 26.8, 2], [16.1, 57.7, 2], [16.7, 55.8, 2], [17.7, 64.8, 2], [17.8, 71.6, 2], [18.1, 52.8, 2], [18.6, 94.6, 4], [19.0, 89.0, 8], [19.8, 64.6, 2], [20.2, 79.5, 8], [20.9, 60.7, 2], [22.1, 66.9, 2], [22.3, 57.3, 2], [23.3, 74.6, 8], [24.5, 57.2, 2], [24.9, 33.9, 2], [25.5, 69.6, 2], [26.3, 39.8, 2], [27.9, 65.3, 2], [29.1, 63.1, 2], [31.1, 49.7, 2], [39.7, 73.4, 2], [40.7, 67.8, 2], [45.4, 105.0, 8], [48.0, 91.0, 4], [207.7, 296.8, 2], [305.2, 435.8, 6], [312.5, 436.3, 8], [561.5, 794.4, 4], [717.6, 1013.4, 12]], "BEB_cross_section_Å²": {"10 eV": 0.0182, "12 eV": 0.253, "15 eV": 1.05, "20 eV": 3.85, "30 eV": 10.4, "50 eV": 17.8, "70 eV": 20.6, "100 eV": 21.6, "200 eV": 19.0, "500 eV": 12.2, "1000 eV": 7.66}, "its_peak": {"eV": 100, "Å²": 21.6}, "BEB_rate_coefficient_for_Maxwellian_electrons_m³_per_s": {"kT = 2 eV": {"value": 1.8e-16, "with_the_methods'_highest_and_lowest_ionisation_energies": [1.8e-16, 2.2e-16]}, "kT = 3 eV": {"value": 1.8e-15, "with_the_methods'_highest_and_lowest_ionisation_energies": [1.8e-15, 2e-15]}, "kT = 5 eV": {"value": 1.5e-14, "with_the_methods'_highest_and_lowest_ionisation_energies": [1.5e-14, 1.6e-14]}, "kT = 10 eV": {"value": 1e-13, "with_the_methods'_highest_and_lowest_ionisation_energies": [1e-13, 1e-13]}}, "on_G₀W₀'s_levels": {"G₀W₀_levels_[binding_eV,kinetic_eV,electrons,make-up]": [[10.1, 46.3, 2, "55% C 2p, 30% O 2p"], [11.7, 34.9, 2, "65% C 2p"], [12.3, 39.9, 2, "55% C 2p"], [12.3, 68.3, 2, "56% O 2p, 24% C 2p"], [13.4, 28.8, 4, "58% C 2p, 36% H 1s"], [13.8, 30.9, 2, "54% C 2p, 33% H 1s"], [14.2, 63.3, 2, "42% O 2p, 25% C 2p"], [14.4, 28.1, 2, "57% C 2p, 27% H 1s"], [15.0, 68.8, 2, "41% O 2p, 35% F 2p"], [15.6, 75.4, 4, "55% F 2p"], [16.0, 92.8, 6, "94% F 2p"], [16.5, 85.9, 6, "84% F 2p"], [16.9, 72.7, 2, "65% F 2p"], [17.3, 61.5, 2, "48% F 2p, 23% O 2p"], [17.5, 84.1, 6, "95% F 2p"], [17.8, 49.7, 2, "29% C 2p, 22% O 2p"], [18.5, 56.1, 2, "49% C 2p, 21% O 2p"], [19.3, 63.8, 2, "35% O 2p, 27% F 2p"], [19.8, 56.5, 2, "29% O 2p, 21% C 2p"], [21.0, 75.3, 8, "69% F 2p"], [21.8, 57.8, 2, "37% F 2p, 29% C 2p"], [21.9, 34.7, 2, "48% C 2s, 32% H 1s"], [22.7, 73.2, 2, "48% F 2p"], [23.1, 43.0, 2, "37% C 2s, 22% H 1s"], [24.4, 64.5, 2, "27% C 2p, 27% F 2p"], [25.4, 63.7, 2, "30% C 2p, 27% C 2s"], [26.5, 50.8, 2, "49% C 2s, 28% C 2p"], [33.6, 74.5, 2, "58% O 2s"], [34.3, 68.2, 2, "53% O 2s"], [38.8, 105.3, 8, "81% F 2s"], [40.4, 89.3, 4, "67% F 2s, 21% C 2s", "DFT's"], [187.2, 296.4, 2, "99% B 1s", "DFT's"], [279.3, 435.4, 6, "99% C 1s", "DFT's"], [285.7, 435.7, 8, "100% C 1s", "DFT's"], [525.0, 793.7, 4, "100% O 1s", "DFT's"], [675.6, 1012.8, 12, "100% F 1s", "DFT's"]], "BEB_cross_section_Å²": {"12 eV": 0.223, "15 eV": 1.48, "20 eV": 5.49, "30 eV": 13.5, "50 eV": 21.7, "70 eV": 24.6, "100 eV": 25.4, "200 eV": 22.1, "500 eV": 14.0, "1000 eV": 8.74}, "its_peak": {"eV": 96, "Å²": 25.5}, "BEB_rate_coefficient_for_Maxwellian_electrons_m³_per_s": {"kT = 2 eV": 2.3e-16, "kT = 3 eV": 2.4e-15, "kT = 5 eV": 2e-14, "kT = 10 eV": 1.3e-13}, "agreement": "Its first level, at 10.09 eV, is 3% above ωB97M-V's vertical ionisation energy. Its peak is 18% above that on Hartree–Fock's levels, and its rate at kT = 3 eV is 33% above theirs."}, "in_ωB97M-V": {"dipole_moment_D": 1.68, "mean_polarisability_Å³": 16.7}, "atoms_in_ωB97X-D3(BJ)_Å": "B 0.000 0.000 0.000; C -0.208 0.235 1.563; H -1.014 -0.380 1.999; H 0.718 0.004 2.114; H -0.453 1.290 1.765; C 1.116 0.804 -0.787; H 0.941 1.890 -0.711; H 1.150 0.546 -1.858; H 2.114 0.604 -0.364; F -4.533 -1.160 -1.324; C -3.649 -0.155 -1.247; F -3.539 0.403 -2.458; F -4.126 0.760 -0.395; C -2.273 -0.650 -0.765; O -1.392 0.254 -0.716; C -2.053 -1.997 -0.472; C -0.716 -2.360 -0.298; C -0.298 -3.842 -0.256; F -1.368 -4.650 -0.249; F 0.444 -4.137 -1.330; F 0.422 -4.088 0.843; O 0.250 -1.550 -0.227; H -2.846 -2.736 -0.536", "run_times": ["ωB97X-D3(BJ) relaxations of a neutral species, with its vibrations, and its single points in four functionals and with spin–orbit coupling, and its ions at that structure, its Hartree–Fock orbitals and its dipole in small fields, in PySCF (23 atoms): 2,189 s on 16 vCPUs (Intel Xeon).", "ωB97X-D3(BJ) single points of a neutral and its cation, with the neutral's Hartree–Fock orbitals and G0W0 levels, in PySCF (23 atoms): 646 s on 16 vCPUs (AMD EPYC)."]}